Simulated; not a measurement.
{"formula": "Mg4Pd3As", "space_group": "R-3m", "property": "plasma frequency and Fermi velocity", "method": {"name": "r²SCAN", "program": "The DFT code and BoltzTraP2 26.3.1", "known_error": "In our tests on 28 metals, its plasma frequencies missed the measured ones by 13% in the median and were mostly too high, most of all in the magnets Fe and FeSn, at 1.7 and 2.6 times the measured."}, "notes": ["BoltzTraP2 interpolated the bands from 1248 irreducible k-points. The sums over the Fermi surface are at 300 K, without spin–orbit coupling. The plasma frequency is Drude's, unscreened. All electrons are taken to have one mean free path λ, which isn't calculated. Correlations that make electrons heavier are left out."], "values": {"plasma_frequency_eV": 5.46, "rms_fermi_velocity_1e5_m_per_s": 7.63, "resistivity_times_mean_free_path_1e-16_ohm_m2": 13.2, "lowest_plasma_frequency_eV": 5.41, "highest_plasma_frequency_eV": 5.49, "resistivity_times_mean_free_path_along_best_axis_1e-16_ohm_m2": 12.7, "resistivity_times_mean_free_path_along_worst_axis_1e-16_ohm_m2": 13.5}, "structure": {"cell": {"a": 4.476, "c": 22.887}, "sites": [["Mg", "6c", 0, 0, 0.1199], ["Mg", "6c", 0, 0, 0.3727], ["Pd", "3a", 0, 0, 0], ["Pd", "6c", 0, 0, 0.2552], ["As", "3b", 0, 0, 0.5]], "relaxed_in": "r²SCAN", "starting_structure": "a calculated one from the Alexandria database"}, "ground_state": {"method": "r²SCAN", "program": "dft", "energy_above_hull_meV_per_atom": 112, "magnetic_order": "none"}, "notes_on_the_results": {"notes": ["The plasma frequency is 5.49 eV in the ab plane and 5.41 along c, with a root mean square of 5.46. On their own k-mesh, these sums have 0.32 states per eV and atom at the Fermi level.", "The resistivity times λ is 13.5 × 10⁻¹⁶ Ω m² in the ab plane and 12.7 along c, with a harmonic mean of 13.2."]}, "run_times": {"this_property": ["r²SCAN single point with band energies (8 atoms, 392 k-points, bands at 66 k-points): 28 s on 4 vCPUs (Intel Xeon).", "r²SCAN single point with band energies, 6 runs (8 atoms, 392 k-points): from 10 s (bands at 320 k-points) to 33 s (bands at 1,248 k-points) on 16 vCPUs (Intel Xeon), summing to 97 s.", "BoltzTraP2, band interpolation and Boltzmann transport, 4 runs (8 atoms): from 9 s (3 bands, 66 irreducible k-points) to 13 s (4 bands, 1,248 irreducible k-points) on 4 vCPUs (AMD EPYC), summing to 44 s.", "Together these used 31 vCPU-minutes."]}}